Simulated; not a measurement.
{"formula": "CdIn2Se4", "space_group": "I-42m", "property": "effective masses", "method": {"name": "r²SCAN+rVV10 without spin–orbit coupling or phonons, as the bare bands' conductivity masses, averaged over each edge's carriers at 300 K", "program": "The DFT code and BoltzTraP2 26.3.1", "known_error": "In our tests against HSE06 with spin–orbit coupling, r²SCAN's mean masses were 8% off for the electrons of 12 semiconductors and 13% off for the holes of nine, which were mostly too light."}, "notes": ["A carrier's mass is the harmonic mean over directions.", "The distance to the next band is the least at one k-point, among the states within 0.1 eV of the edge.", "Spin–orbit coupling on its heavy atoms can change the masses markedly.", "Spin–orbit coupling splits a degenerate valence top, and can make the holes' density-of-states mass lighter.", "The remaining notes are on the crystal's structure and ground state.", "The gap in r²SCAN+rVV10 is typically 20 to 30% too narrow, by our tests."], "values": {"electron_mass_mₑ": 0.14, "electron_masses_by_direction_mₑ": {"in the ab plane": 0.14, "along c": 0.16}, "electron_density_of_states_mass_mₑ": 0.14, "effective_density_of_conduction_states_at_300_K_per_cm3": 1.3e+18, "conduction_bottom_at": "Γ", "distance_to_the_next_conduction_band_eV": 1.73, "hole_mass_mₑ": 0.65, "hole_masses_by_direction_mₑ": {"in the ab plane": 0.59, "along c": 0.83}, "hole_density_of_states_mass_mₑ": 1.7, "effective_density_of_valence_states_at_300_K_per_cm3": 5.4e+19, "valence_top_at": "Γ", "distance_to_the_next_valence_band_eV": 0.0}, "measured": ["Measured on CdIn2Se4 (phase not stated): electron mass 0.15 m_e.", "Measured on CdIn2Se4 (α, P-42m): electron mass 0.15 m_e (300 K, thermoelectric power).", "Measured on CdIn2Se4 (phase not stated): electron mass 0.15 m_e (approximate, thermoelectric power).", "Measured on CdIn2Se4 (phase not stated): electron mass 0.15 m_e (approximate, nearly independent of composition across the CdIn2Se4-CdIn2Te4 alloys, thermoelectric power)."], "structure": {"cell": {"a": 5.789, "c": 11.852}, "sites": [["Cd", "2a", 0, 0, 0], ["In", "4d", 0, 0.5, 0.25], ["Se", "8i", 0.2226, 0.2226, 0.3845]], "relaxed_in": "r²SCAN+rVV10", "starting_structure": "a calculated one from the Materials Project"}, "ground_state": {"method": "r²SCAN+rVV10", "program": "dft", "energy_above_hull_meV_per_atom": 0, "magnetic_order": "none"}, "notes_on_the_results": {"notes": ["Two bands meet at the valence top."]}, "run_times": {"this_property": ["r²SCAN+rVV10 single point with band energies (7 atoms, 75 k-points, bands at 30 k-points): 12 s on 4 vCPUs (AMD EPYC).", "r²SCAN+rVV10 single point with band energies, 5 runs (7 atoms, 75 k-points): from 12 s to 18 s (both of those: bands at 320 k-points) on 16 vCPUs (AMD EPYC), summing to 76 s.", "BoltzTraP2, band interpolation and Boltzmann transport (7 atoms, 4 bands, 652 irreducible k-points): 14 s on 4 vCPUs (AMD EPYC).", "Together these used 22 vCPU-minutes."]}}